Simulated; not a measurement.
{"formula": "FrHgPo", "space_group": "Immm", "property": "effective masses", "method": {"name": "r²SCAN+rVV10 without spin–orbit coupling or phonons, as the bare bands' conductivity masses, averaged over each edge's carriers at 300 K", "program": "The DFT code and BoltzTraP2 26.3.1", "known_error": "In our tests on two lead chalcogenides, of whose gaps spin–orbit coupling takes much, masses without it were about four times the measured ones or more."}, "notes": ["A carrier's mass is the harmonic mean over directions.", "The distance to the next band is the least at one k-point, among the states within 0.1 eV of the edge.", "Coordinates of k are in the reciprocal axes of the conventional cell.", "The remaining notes are on the crystal's structure and ground state.", "Nearly all the compounds of Fr and Po from which the hull is built are copies of like elements' compounds, so a missing competing phase is likelier than usual.", "Without spin–orbit coupling, the gap in r²SCAN+rVV10 of a compound of Pb, Bi or Po can be far wider than the real one, as it is in PbTe and Bi₂Te₃.", "With spin–orbit coupling a gap in r²SCAN+rVV10 is usually too narrow, so it needn't be nearer the real one than the gap without."], "caution": "Some of these results are doubtful; see the notes after them.", "structure": {"cell": {"a": 4.816, "b": 10.193, "c": 10.683}, "sites": [["Fr", "4g", 0, 0.2253, 0], ["Hg", "4i", 0, 0, 0.3714], ["Po", "4j", 0.5, 0, 0.2128]], "relaxed_in": "r²SCAN+rVV10", "starting_structure": "a guess, made by putting other elements into another crystal's structure, with its cell estimated from like compounds, by learned potentials and a fit to DFT's volumes"}, "values": {"electron_mass_mₑ": 0.11, "electron_masses_by_direction_mₑ": {"along c": 0.053, "along a": 0.12, "along b": 20}, "electron_density_of_states_mass_mₑ": 0.57, "effective_density_of_conduction_states_at_300_K_per_cm3": 1.1e+19, "conduction_bottom_at": "near k = (0, 0, 0.53)", "distance_to_the_next_conduction_band_eV": 1.32, "hole_mass_mₑ": 0.17, "hole_masses_by_direction_mₑ": {"along c": 0.062, "along a": 0.91, "along b": 16}, "hole_density_of_states_mass_mₑ": 1.2, "effective_density_of_valence_states_at_300_K_per_cm3": 3.5e+19, "valence_top_at": "near k = (0, 0, 0.53)", "distance_to_the_next_valence_band_eV": 0.91}, "ground_state": {"method": "r²SCAN+rVV10", "program": "dft", "energy_above_hull_meV_per_atom": 0, "magnetic_order": "none"}, "notes_on_the_results": {"notes": ["Spin–orbit coupling, which is left out, takes much of HSE06's gap, so the real masses may be far from these, and even several times lighter.", "With spin–orbit coupling HSE06 leaves little or no gap, so the real crystal may be a semimetal without these band edges."]}, "run_times": {"this_property": ["r²SCAN+rVV10 single point with band energies (6 atoms, 81 k-points, bands at 44 k-points): 44 s on 4 vCPUs (Intel Xeon).", "r²SCAN+rVV10 single point with band energies, 5 runs (6 atoms, 81 k-points): from 8 s (bands at 116 k-points) to 43 s (bands at 320 k-points) on 16 vCPUs, summing to 1.9 min.", "BoltzTraP2, band interpolation and Boltzmann transport (6 atoms, 2 bands, 625 irreducible k-points): 12 s on 4 vCPUs (Intel Xeon).", "Together these used 34 vCPU-minutes."]}}